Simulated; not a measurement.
{"formula": "CaFeZn2H8", "space_group": "P-3", "property": "effective masses", "method": {"name": "r²SCAN without spin–orbit coupling or phonons, as the bare bands' conductivity masses, averaged over each edge's carriers at 300 K", "program": "The DFT code and BoltzTraP2 26.3.1"}, "notes": ["A carrier's mass is the harmonic mean over directions.", "The distance to the next band is the least at one k-point, among the states within 0.1 eV of the edge.", "Coordinates of k are in the reciprocal axes of the conventional cell.", "The remaining notes are on the crystal's structure and ground state.", "The gap in r²SCAN is typically 20 to 30% too narrow, by our tests."], "caution": "Some of these results are doubtful; see the notes after them.", "values": {"electron_mass_mₑ": 0.86, "electron_masses_by_direction_mₑ": {"in the ab plane": 1.2, "along c": 0.54}, "electron_density_of_states_mass_mₑ": 2.3, "effective_density_of_conduction_states_at_300_K_per_cm3": 8.6e+19, "conduction_bottom_at": "M", "distance_to_the_next_conduction_band_eV": 0.6, "hole_mass_mₑ": 7.3, "hole_masses_by_direction_mₑ": {"in the ab plane": 6.2, "along c": 12}, "hole_density_of_states_mass_mₑ": 24, "effective_density_of_valence_states_at_300_K_per_cm3": 2.9e+21, "valence_top_at": "near k = (0.43, −0.24, 0.48)", "distance_to_the_next_valence_band_eV": 0.0}, "structure": {"cell": {"a": 4.348, "c": 6.076}, "sites": [["Ca", "1a", 0, 0, 0], ["Fe", "1b", 0, 0, 0.5], ["Zn", "2d", "1/3", "2/3", 0.3454], ["H", "2d", "1/3", "2/3", 0.0625], ["H", "6g", 0.069, 0.3124, 0.6569]], "relaxed_in": "r²SCAN", "starting_structure": "a calculated one from the Alexandria database"}, "ground_state": {"method": "r²SCAN", "program": "dft", "energy_above_hull_meV_per_atom": 42, "magnetic_order": "none"}, "notes_on_the_results": {"notes": ["HSE06 puts the valence top at Γ, so the holes' masses may differ from these."], "on_the_method": {"known_error": "We have no test on bands as narrow as its holes', whose masses depend strongly on the functional, and whose real carriers often hop as small polarons."}}, "run_times": {"this_property": ["r²SCAN single point with band energies, 2 runs (12 atoms, 81 k-points): 8 s (bands at 1 k-point) and 20 s (bands at 116 k-points) on 4 vCPUs (Intel Xeon).", "r²SCAN single point with band energies, 4 runs (12 atoms, 81 k-points): from 5 s (bands at 269 k-points) to 9 s (bands at 303 k-points) on 16 vCPUs, summing to 25 s.", "BoltzTraP2, band interpolation and Boltzmann transport (12 atoms, 5 bands, 648 irreducible k-points): 11 s on 4 vCPUs (AMD EPYC).", "Together these used 9.3 vCPU-minutes."]}}